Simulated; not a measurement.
{"formula": "Rb4ThMo4O16", "space_group": "C2/c", "property": "relaxed structure and formation energy", "method": {"name": "r²SCAN", "program": "our DFT code", "known_error": "On oxides and halides in our tests, it missed measured formation enthalpies by 0.07 eV per atom and volumes by 1% on average. Its competing phases and elements may have used any of our builds. Put on one zero, their energies agreed within 0.13 meV per atom in nine of ten, but about one magnetic run in fifty ended in another state."}, "notes": ["A learned potential took the relaxation's first steps, and DFT finished it. No distortion of lower symmetry was looked for, except any that an order of spins or orbitals brings, so the crystal may be unstable against one.", "The values with spin–orbit coupling rest on a further run, with no atom moved. All the others leave it out. In our tests on ThN and ThTe, the coupling raised the formation energy by 0.01 eV per atom in our DFT code, but by 0.06 and 0.03 in VASP.", "The hull is built from a list of measured and predicted phases of these elements, in the same method. Most of those were relaxed by a learned potential and then loosely by DFT, which in a few left the potential's cell as it was.", "In our tests the cohesive energies of 22 transition metals missed by 0.4 eV per atom on average, and a compound carries its elements' errors in proportion.", "In our tests the cohesive energies of Th to Cm missed by up to 1 eV per atom.", "A label such as Rb1 counts that element's sites, in the structure's order.", "The formation energy is relative to bcc Rb, fcc Th, bcc Mo and O₂ molecules.", "Our list of phases has no other structure of this formula, so none was compared.", "Thorium has no stable isotope, so this crystal is radioactive.", "In a wide-gap oxide of Ti, V, Nb, Ta, Mo or W, the gap in r²SCAN is typically 0 to 15% below the measured edge of absorption, by our tests."], "structure": {"cell": {"a": 26.921, "b": 6.39, "c": 11.408, "beta": 114.05}, "sites": [["Rb", "8f", 0.1106, 0.2483, 0.2058], ["Rb", "8f", 0.2253, 0.2523, 0.6494], ["Th", "4e", 0, 0.7475, 0.25], ["Mo", "8f", 0.0509, 0.2453, 0.474], ["Mo", "8f", 0.1637, 0.2176, 0.9182], ["O", "8f", 0.0027, 0.0535, 0.381], ["O", "8f", 0.0318, 0.362, 0.5919], ["O", "8f", 0.0554, 0.4408, 0.3678], ["O", "8f", 0.0911, 0.1583, 0.8393], ["O", "8f", 0.114, 0.1328, 0.5546], ["O", "8f", 0.1806, 0.4221, 0.8389], ["O", "8f", 0.1834, 0.2852, 0.0804], ["O", "8f", 0.1976, 0.01, 0.4051]], "relaxed_in": "r²SCAN", "before_relaxation": {"source": "a measured one from the Crystallography Open Database", "space_group": "C2/c", "cell": {"a": 26.889, "b": 6.393, "c": 11.357, "beta": 113.99}, "sites": [["Rb", "8f", 0.1093, 0.2477, 0.2023], ["Rb", "8f", 0.2258, 0.2453, 0.6492], ["Th", "4e", 0, 0.7485, 0.25], ["Mo", "8f", 0.051, 0.247, 0.4732], ["Mo", "8f", 0.1637, 0.2191, 0.9164], ["O", "8f", 0.0033, 0.0532, 0.3814], ["O", "8f", 0.0315, 0.3616, 0.5913], ["O", "8f", 0.0551, 0.4421, 0.3663], ["O", "8f", 0.0914, 0.1594, 0.8392], ["O", "8f", 0.1142, 0.1383, 0.5539], ["O", "8f", 0.1801, 0.4281, 0.8399], ["O", "8f", 0.1841, 0.2774, 0.0804], ["O", "8f", 0.1976, 0.0044, 0.3989]]}}, "values": {"formation_energy_eV_per_atom": -2.491, "energy_above_hull_meV_per_atom": 0, "cohesive_energy_eV_per_atom": 5.57, "band_gap_eV": 4.08, "gap_is_direct": true, "least_direct_gap_eV": 4.08, "density_g_per_cm3": 4.5, "volume_Å3_per_atom": 17.92, "magnetic_order": "none", "formation_energy_with_spin_orbit_eV_per_atom": -2.491, "band_gap_with_spin_orbit_eV": 4.08, "least_direct_gap_with_spin_orbit_eV": 4.08, "dimensions_of_bonding": 3, "is_polar": false, "nearest_neighbours_Å": {"Mo–O": 1.73, "Th–O": 2.32, "Rb–O": 2.82}, "neighbours": {"Rb1": "8 O at 2.82 to 3.18 Å", "Rb2": "9 O at 2.84 to 3.69 Å [1 more O at 3.85 Å]", "Th": "8 O at 2.32 to 2.50 Å [ThO₈ square antiprism]", "Mo1 and Mo2": "4 O at 1.73 to 1.83 Å [MoO₄ tetrahedron]", "O1, O2, O3 and O4": "1 Mo at 1.78 to 1.83 Å, 1 Th at 2.32 to 2.50 Å and 1 Rb at 3.06 to 3.18 Å", "O5": "1 Mo at 1.73 Å and 2 Rb at 2.84 and 3.01 Å", "O6 and O8": "1 Mo at 1.75 to 1.76 Å and 3 Rb at 2.82 to 3.26 Å", "O7": "1 Mo at 1.76 Å and 4 Rb (3 at 2.87 to 3.15 and 1 at 3.60 Å)"}, "shortest_distances_of_other_pairs_Å": {"Rb–Mo": 3.74, "Rb–Rb": 3.84, "Th–Mo": 3.91}, "lowest_mixture_of_other_formulas": [{"formula": "Rb8ThMo6O24", "space_group": "C2/c", "share_of_atoms": 0.52, "formation_energy_eV_per_atom": -2.419, "structure_is_from": "the Materials Project"}, {"formula": "Rb2ThMo3O12", "space_group": "C2/c", "share_of_atoms": 0.48, "formation_energy_eV_per_atom": -2.562, "structure_is_from": "the Materials Project"}], "energy_above_that_mixture_meV_per_atom": -4}, "measured": ["Measured at an unlisted temperature: a = 26.889 Å, b = 6.393 Å, c = 11.357 Å and β = 113.99° (Xiao et al., Inorganic Chemistry, 2014; COD 4337666). The relaxed volume is 0.5% larger. In the measured cell, the relaxed fractional coordinates put every atom within 0.08 Å of its measured place.", "Measured on Rb4Th(MoO4)4 (triclinic): density 4.53 g/cm³ (single crystal).", "Measured: volume 17.84 Å³/atom (293 K, diffraction)."], "notes_on_the_results": {"notes": ["Through its 8 O, Th shares corners with 8 Mo. Through its 4 O, Mo1 shares corners with 3 Th. Through its 4 O, Mo2 shares a corner with 1 Th. That count leaves out Rb.", "The relaxed crystal is itself among the listed phases, one from the Materials Project, and the Materials Project or the COD lists a sample in its space group.", "No moments survive from a start with parallel spins.", "The band gap is direct, at the zone-boundary point k = (1, 0, 0). The conduction bands are as low at a point near k = (0.75, 0, −0.25), to within 0.01 eV. Here k is in the reciprocal axes of the conventional cell."]}, "run_times": {"relaxation_and_ground_state": ["The learned potential PET-MAD, first guess at the structure, which DFT may not use (50 atoms): 22 s on 4 vCPUs (AMD EPYC).", "Our DFT code, r²SCAN single point, 2 runs (50 atoms): 16 s (15 k-points, spin-polarised) and 27 s (48 k-points) on 16 vCPUs (AMD EPYC).", "Our DFT code, r²SCAN single point (50 atoms, 9 k-points): 21 s on 4 vCPUs (AMD EPYC).", "Our DFT code, r²SCAN relaxation (50 atoms, 15 k-points, 6 steps): 23 s on 16 vCPUs (AMD EPYC).", "Our DFT code, r²SCAN single point with band energies, 2 runs (50 atoms, 15 k-points): 21 s (bands at 15 k-points) and 30 s (bands at 41 k-points) on 16 vCPUs (AMD EPYC).", "Our DFT code, r²SCAN+SOC single point with band energies (50 atoms, 9 k-points, bands at 10 k-points): 42 s on 16 vCPUs (AMD EPYC).", "Together these used 45 vCPU-minutes."]}}